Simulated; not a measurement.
{"formula": "Sr3As4", "space_group": "Fdd2", "property": "point defect", "of": {"defect": "S on As's site", "site": ["As", "16b", 0.0859, 0.3299, 0.4811]}, "method": {"name": "r²SCAN+rVV10 supercell at one k-point, searched from several starting structures in PBEsol, corrected for its size, and set against HSE06's band edges", "program": "VASP 6.6.1, with our DFT code for the band edges and the permittivity, and pydefect 0.10.1 for the correction", "known_error": "Twenty donors' levels were 0.15 eV from measured ones on average, but the seven deeper than 0.1 eV were 0.4 off and the worst 1.4; formation energies were 0.5 eV off for Schottky and Frenkel pairs, nearly all in halides, and a like calculation of neutral oxygen vacancies was 0.8 eV off."}, "notes": ["Charges from +1 to −1 were calculated, in a supercell of 56 atoms whose images lie 12.0 Å apart. There, at one mean-value k-point, away from Γ, VASP relaxed eleven defect structures with PBEsol, and then, with r²SCAN+rVV10, the best at each charge that the defect held. A relaxation stops, often at its first step in the second functional, once it is predicted to gain under 4 meV more in the first or 8 meV in the second, and that gain is counted. One that runs out of steps may have up to 50 meV left. The size correction (after Kumagai and Oba) uses a static permittivity of 13.5 to 18.7 by axis. Of two sites it is on the one that is lowest at a charge of +1, by 0.72 eV in PBEsol. Its other charges were started only there, and on another site its levels may differ.", "Only the nearest neighbours are listed, so longer bonds may be left out."], "caution": "Some of these results are doubtful; see the notes after them.", "values": {"host_band_gap_eV": 1.14, "stable_charges": null, "transition_levels": [{"charges": "+1/0", "above_valence_band_eV": null, "below_conduction_band_eV": null}, {"charges": "0/-1", "above_valence_band_eV": null, "below_conduction_band_eV": null}], "formation_energy_with_fermi_level_at_valence_band_top_eV": {"+1": 0.8, "0": null, "-1": 1.84}, "formation_energy_with_fermi_level_in_mid_gap_eV": null, "growth_for_these_energies": {"favours_the_defect": "most", "chemical_potentials_from_elements_at_0_K_eV": {"S": -2.48, "As": -0.16}, "in_equilibrium_with": ["solid SrAs₃ from the Materials Project", "solid SrS from the Materials Project"]}}, "structure": {"cell": {"a": 14.845, "b": 17.854, "c": 5.975}, "sites": [["Sr", "8a", 0, 0, 0], ["Sr", "16b", 0.002, 0.1672, 0.4745], ["As", "16b", 0.0859, 0.3299, 0.4811], ["As", "16b", 0.0859, 0.4978, 0.001]], "relaxed_in": "r²SCAN+rVV10", "starting_structure": "a measured one from the Crystallography Open Database"}, "ground_state": {"method": "r²SCAN+rVV10", "program": "our DFT code", "energy_above_hull_meV_per_atom": 0, "magnetic_order": "none"}, "notes_on_the_results": {"notes": ["Aligned by the mean electrostatic potential, HSE06's valence-band top lies 0.17 eV below r²SCAN+rVV10's, and its conduction-band bottom 0.16 eV above r²SCAN+rVV10's, whose gap is 0.81 eV with the supercell's settings. Unless it is said below, a deep level stays put while those edges move, so its depth changes by that edge's shift.", "The level (0/−1) isn't settled: at a charge of 0, its hole might trap itself in so polar a crystal, and no distortion that would trap it was calculated. Whatever that state's energy, the charges +1 and −1 cross 0.52 eV above the valence-band top and 0.62 eV below the conduction-band bottom, so the acceptor level is at least that deep. The charge of +1 may not be stable at all, since the state at a charge of 0 may lie lower.", "At a charge of +1, it has 1 As at 2.46 Å, where As had 1 As at 2.47 Å. At a charge of −1, it has 6 Sr at 2.94 to 3.25 Å and 1 As at 3.45 Å, where As had 1 As at 2.47 Å and 4 Sr at 3.14 to 3.22 Å, and lies 0.4 Å off the site.", "Not every starting structure settled in the search for a distortion that traps an electron at a charge of +1, so a lower state at a charge of 0 may have been missed.", "These further numbers aren't settled. A state at a charge of 0 isn't counted, since a carrier might trap itself more deeply. If it is counted, then by r²SCAN+rVV10's own states, at +1, 0 and −1, (+1/0) lies 0.39 eV above the valence-band top, and (0/−1) lies 0.49 eV below the conduction-band bottom. The formation energy in mid-gap is then 1.19 eV, under the conditions of growth that favour the defect most.", "There is only a bound on the energy at a charge of 0, so the levels on either side aren't settled, and nor is the energy in mid-gap.", "These numbers aren't settled, and are only for information. The charges that came out stable are +1 and −1. With the Fermi level at the valence-band top, the formation energy came out at 1.78 eV or less at a charge of 0. A bound isn't a run's energy, but that of the next charge with a weakly bound carrier added. Counted from the valence-band top, the runs put the level (+1/−1) at 0.52 eV. In mid-gap the formation energy came out at 1.27 eV.", "The remaining notes are on the crystal's structure and ground state.", "At its size, the gap in r²SCAN+rVV10 is typically 20 to 40% too narrow, by our tests, and can be under half the real one."]}, "run_times": {"this_property": ["Our DFT code, r²SCAN single point, 2 runs (14 atoms): 14 s (24 k-points) and 41 s (160 k-points) on 4 vCPUs (AMD EPYC).", "Our DFT code, r²SCAN single point with band energies (14 atoms, 81 k-points, bands at 89 k-points): 86 s on 16 vCPUs (Intel Xeon).", "Our DFT code, r²SCAN single point with band energies, 2 runs (14 atoms): 36 s (75 k-points, bands at 4 k-points) and 38 s (81 k-points, bands at 18 k-points) on 4 vCPUs (AMD EPYC).", "Our DFT code, HSE06 single point with band energies (14 atoms, 45 k-points, bands at 3 k-points): 6.7 min on 16 vCPUs (Intel Xeon).", "Our DFT code, r²SCAN DFPT Γ-point phonons, permittivity and Born charges with their ground state (14 atoms, 81 k-points, further k-points of its own for the field's response): 3.0 min on 16 vCPUs (AMD EPYC).", "pydefect, finite-size charge corrections, 10 runs: 2 to 3 s each on 4 vCPUs, summing to 21 s.", "Its runs, timed or not, include those on the perfect crystal, and any on an element, but not those behind its hull of competing phases."]}}